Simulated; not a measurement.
{"formula": "ScSbS3", "space_group": "P2_1/m", "property": "Raman spectrum", "method": {"name": "harmonic modes at Γ, from force constants by displacements in r²SCAN+rVV10, and Born charges and Raman tensors by perturbation theory in r²SCAN, with Placzek's formula for a powder's areas at 532 nm and 300 K, off resonance", "program": "The DFT code, with our own scripts for the modes, their symmetries and their areas", "known_error": "In our tests on 40 insulators, half of 110 measured Raman lines were met within 1.4%, and nine in ten within 7%; the line of largest area was the one that is measured strongest in 8 of 10 crystals (whose spectra we took from memory), and no efficiency was set against a measured one."}, "notes": ["Strongest means of largest area. Widths aren't calculated, and a narrow line may stand taller.", "Only a few kinds of bond are examined in naming a mode's motion, so it may also stretch others.", "The values leave out spin–orbit coupling.", "The remaining notes are on the crystal's structure and ground state.", "Without spin–orbit coupling, a narrow gap in r²SCAN+rVV10 of a compound of Sb, Te, Hg or Tl can be too wide as well as too narrow."], "caution": "Some of these results are doubtful; see the notes after them.", "structure": {"cell": {"a": 6.814, "b": 3.745, "c": 9.112, "beta": 90.61}, "sites": [["Sc", "2e", 0.068, 0.25, 0.1784], ["Sb", "2e", 0.4193, 0.25, 0.8013], ["S", "2e", 0.0942, 0.25, 0.6704], ["S", "2e", 0.4033, 0.25, 0.3361], ["S", "2e", 0.7871, 0.25, 0.9872]], "relaxed_in": "r²SCAN+rVV10", "starting_structure": "a calculated one from the Alexandria database"}, "values": {"lines_allowed_by_symmetry": 15, "strongest_line_cm-1": 249, "strongest_line_percent_of_area": 18, "strongest_line_efficiency_1e-9_per_cm_per_sr": 3800, "total_efficiency_1e-9_per_cm_per_sr": 22000, "lines": [{"frequency_cm-1": 61, "symmetry": "Bg", "area_percent_of_strongest": 89, "kinetic_energy_and_motion": "Sb 84%"}, {"frequency_cm-1": 73, "symmetry": "Ag", "area_percent_of_strongest": 42, "kinetic_energy_and_motion": "Sb 79%, S 18%"}, {"frequency_cm-1": 74, "symmetry": "Ag", "area_percent_of_strongest": 48, "kinetic_energy_and_motion": "Sb 66%, S 22%"}, {"frequency_cm-1": 113, "symmetry": "Bg", "area_percent_of_strongest": 7, "kinetic_energy_and_motion": "Sc 51%, S 44%"}, {"frequency_cm-1": 141, "symmetry": "Ag", "area_percent_of_strongest": 45, "kinetic_energy_and_motion": "S 66%, Sc 24%"}, {"frequency_cm-1": 163, "symmetry": "Ag", "area_percent_of_strongest": 19, "kinetic_energy_and_motion": "S 49%, Sc 41%"}, {"frequency_cm-1": 201, "symmetry": "Bg", "area_percent_of_strongest": 58, "kinetic_energy_and_motion": "S 84%; stretches Sb–S and Sc–S"}, {"frequency_cm-1": 209, "symmetry": "Ag", "area_percent_of_strongest": 77, "kinetic_energy_and_motion": "S 73%, Sc 27%; stretches Sc–S"}, {"frequency_cm-1": 224, "symmetry": "Bg", "area_percent_of_strongest": 10, "kinetic_energy_and_motion": "S 85%, Sc 15%; stretches Sc–S"}, {"frequency_cm-1": 237, "symmetry": "Ag", "area_percent_of_strongest": 29, "kinetic_energy_and_motion": "S 58%, Sc 39%; stretches Sc–S"}, {"frequency_cm-1": 243, "symmetry": "Bg", "area_percent_of_strongest": 1, "kinetic_energy_and_motion": "S 74%, Sc 22%; stretches Sc–S"}, {"frequency_cm-1": 249, "symmetry": "Ag", "area_percent_of_strongest": 100, "kinetic_energy_and_motion": "S 87%; stretches Sc–S"}, {"frequency_cm-1": 288, "symmetry": "Ag", "area_percent_of_strongest": 21, "kinetic_energy_and_motion": "S 91%"}, {"frequency_cm-1": 298, "symmetry": "Ag", "area_percent_of_strongest": 7, "kinetic_energy_and_motion": "S 75%; stretches Sb–S and Sc–S"}, {"frequency_cm-1": 331, "symmetry": "Ag", "area_percent_of_strongest": 16, "kinetic_energy_and_motion": "S 61%, Sc 27%"}], "optical_modes_by_where_symmetry_allows_them": {"Raman": "10Ag + 5Bg", "infrared": "4Au + 8Bu"}, "mean_electronic_permittivity": 8.15}, "ground_state": {"method": "r²SCAN+rVV10", "program": "dft", "energy_above_hull_meV_per_atom": 48, "magnetic_order": "none"}, "notes_on_the_results": {"notes": ["The line at 61 cm⁻¹ is 89% as strong as the strongest, so a small error could make them change places.", "In the vibration at 249 cm⁻¹, with the largest move of an atom taken as 0.1 Å, the first-order changes of length include +0.02 to +0.03 Å for Sb–S (2.50 to 2.56 Å long, and changing most at 2.50) and −0.08 to +0.13 Å for Sc–S (2.57 to 2.69 Å long, and changing most at 2.57).", "For the three strongest lines, the sites with at least 15% of the kinetic energy are: S3 (67%) in the Ag line at 249 cm⁻¹; Sb (84%) in the Bg line at 61 cm⁻¹; S3 (33%), S2 (30%) and Sc (27%) in the Ag line at 209 cm⁻¹. An element's sites are numbered in the structure's order.", "With a least direct gap of only 1.20 eV in r²SCAN+rVV10, the Raman strengths are rough, and in our test a gap of 1.2 eV gave ZnO the wrong strongest line. They grow fast as a gap narrows, so any error in the gap shows in them, and a laser of 2.33 eV that is near the real gap, or above it, gives other strengths, by resonance.", "A separate calculation of its harmonic spectrum, by frozen waves, found no imaginary mode at its own wavevectors."]}, "run_times": {"this_property": ["r²SCAN+rVV10 finite-difference Γ-point phonons with their ground state (10 atoms, 108 k-points): 82 s on 16 vCPUs (AMD EPYC).", "r²SCAN DFPT permittivity and Born charges with their ground state (10 atoms, 108 k-points, further k-points of its own for the field's response): 28 s on 16 vCPUs (AMD EPYC).", "r²SCAN DFPT Raman tensors and χ⁽²⁾ with their ground state (10 atoms, 72 k-points, 180-point k-mesh for the density and further k-points of its own for the field's response): 2.4 min on 16 vCPUs (AMD EPYC).", "Together these used 67 vCPU-minutes."]}}